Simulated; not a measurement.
{"formula": "CaMgAu4Sn2", "space_group": "R-3m", "property": "plasma frequency and Fermi velocity", "method": {"name": "r²SCAN", "program": "The DFT code and BoltzTraP2 26.3.1", "known_error": "In our tests on 28 metals, its plasma frequencies missed the measured ones by 13% in the median and were mostly too high, most of all in the magnets Fe and FeSn, at 1.7 and 2.6 times the measured."}, "notes": ["BoltzTraP2 interpolated the bands from 396 irreducible k-points. The sums over the Fermi surface are at 300 K, without spin–orbit coupling. The plasma frequency is Drude's, unscreened. All electrons are taken to have one mean free path λ, which isn't calculated. Correlations that make electrons heavier are left out."], "values": {"plasma_frequency_eV": 5.04, "rms_fermi_velocity_1e5_m_per_s": 8.16, "resistivity_times_mean_free_path_1e-16_ohm_m2": 16.4, "lowest_plasma_frequency_eV": 4.57, "highest_plasma_frequency_eV": 5.26, "resistivity_times_mean_free_path_along_best_axis_1e-16_ohm_m2": 15.1, "resistivity_times_mean_free_path_along_worst_axis_1e-16_ohm_m2": 19.8}, "structure": {"cell": {"a": 4.747, "c": 25.871}, "sites": [["Ca", "3a", 0, 0, 0], ["Mg", "3b", 0, 0, 0.5], ["Au", "6c", 0, 0, 0.1424], ["Au", "6c", 0, 0, 0.3928], ["Sn", "6c", 0, 0, 0.2527]], "relaxed_in": "r²SCAN", "starting_structure": "a calculated one from the Alexandria database"}, "ground_state": {"method": "r²SCAN", "program": "dft", "energy_above_hull_meV_per_atom": 57, "magnetic_order": "none"}, "notes_on_the_results": {"notes": ["The plasma frequency is 5.26 eV in the ab plane and 4.57 along c, with a root mean square of 5.04. On their own k-mesh, these sums have 0.31 states per eV and atom at the Fermi level.", "The resistivity times λ is 15.1 × 10⁻¹⁶ Ω m² in the ab plane and 19.8 along c, with a harmonic mean of 16.4."]}, "run_times": {"this_property": ["r²SCAN single point with band energies (8 atoms, 338 k-points, bands at 58 k-points): 16 s on 4 vCPUs (AMD EPYC).", "r²SCAN single point with band energies, 4 runs (8 atoms, 338 k-points): from 10 s (bands at 144 k-points) to 17 s (bands at 396 k-points) on 16 vCPUs (AMD EPYC), summing to 53 s.", "BoltzTraP2, band interpolation and Boltzmann transport, 3 runs (8 atoms, 7 bands): from 9 s (58 irreducible k-points) to 9 s (396 irreducible k-points) on 4 vCPUs (AMD EPYC), summing to 27 s.", "Together these used 17 vCPU-minutes."]}}